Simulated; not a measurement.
{"series": "Wet etching by NH₃, with 3 further water molecules: Si(OH)–NHSiH₃, with OH or NHSiH₃ on the centre", "what_changes": "the number of NHSiH₃ groups on the centre", "about": "These values are gathered from the members' own records, and the series may have further members that aren't given here. A pair of members is compared in the methods that have both. The methods disagree on it if two put it in opposite orders, each by more than any stated margin, and it's otherwise too close to tell if one is within that margin. Signs are counted likewise. A percentage is null where the mean size is within the margin. Agreement between methods doesn't show that they're right.", "quantities": [{"quantity": "the free-energy barrier at 25 °C, in kJ/mol, as the largest rise from the separate reactants, their complex or an intermediate", "methods_and_checks": ["Each cluster is a free molecule, whose name gives the bond that breaks after a dash, or as atoms 1 and 2 of its SMILES, and one step's rate isn't a film's etch rate. The functionals' values are def2-TZVPD single points by PySCF 2.15.1, in SMD water unless another continuum is named, on B3LYP-D4's structures, which a learned potential proposed, and with B3LYP-D4's vibrations. Any CCSD(T) is Psi4 1.11's DLPNO, with MP2's correction to the basis limit and ωB97M-V's solvation. The separate reactants are the cluster alone, and the etchant with its waters, each at 1 mol/L but for water, which is pure. Every method's barrier is along the path whose top is the lowest found by ωB97M-V, though it may start from a minimum beside that path, and every method's highest free energy is on that same path, which needn't be the lowest by the other methods. These calculations missed their check against measurements. ωB97M-V's barriers are 13 kJ/mol (17%) off on average for molecules in water, and order 49 of 53 clearly different pairs rightly, but its differences are about as far off as the measured ones are large. Against films' etch rates it's 27 kJ/mol (30%) off for Si, Ge and their compounds, and 44 (54%) too low for metals' oxides. It orders only 24 of 35 clear pairs of films rightly, and wrongly makes nitride faster than silica in dilute HF, and Ge slower than Si in H₂O₂."], "members": [{"member": "Si(OH)₃–NHSiH₃", "note": "Associative.", "ωB97M-V": 80.8, "PBE0-D3(BJ)": 89.7, "r²SCAN-D4": 82.4, "LC-ωPBE-D3(BJ)": 85.3, "CCSD(T)": 90.2, "ωB97M-V in C-PCM": 86.3}, {"member": "Si(NHSiH₃)₂(OH)–NHSiH₃", "note": "Associative.", "ωB97M-V": 89.4, "PBE0-D3(BJ)": 91.1, "r²SCAN-D4": 87.5, "LC-ωPBE-D3(BJ)": 88.4, "ωB97M-V in C-PCM": 104.0}], "agreement": {"margin": 4.0, "all methods": {"on_each_member's_sign": {"agree": 2, "disagree": 0}, "on_each_pair's_order": {"agree": 0, "disagree": 0, "too_close_to_tell": 1}}, "PBE0-D3(BJ) against ωB97M-V": {"on_each_member's_sign": {"agree": 2, "disagree": 0}, "on_each_pair's_order": {"agree": 0, "disagree": 0, "too_close_to_tell": 1}, "mean_difference": 5.3, "mean_absolute_difference_as_percent_of_the_mean_size": 6.2, "mean_absolute_difference_in_changes_between_members_as_percent_of_their_mean_size": 83.7}, "r²SCAN-D4 against ωB97M-V": {"on_each_member's_sign": {"agree": 2, "disagree": 0}, "on_each_pair's_order": {"agree": 1, "disagree": 0}, "mean_difference": -0.15, "mean_absolute_difference_as_percent_of_the_mean_size": 2.1, "mean_absolute_difference_in_changes_between_members_as_percent_of_their_mean_size": 40.7}, "LC-ωPBE-D3(BJ) against ωB97M-V": {"on_each_member's_sign": {"agree": 2, "disagree": 0}, "on_each_pair's_order": {"agree": 0, "disagree": 0, "too_close_to_tell": 1}, "mean_difference": 1.75, "mean_absolute_difference_as_percent_of_the_mean_size": 3.2, "mean_absolute_difference_in_changes_between_members_as_percent_of_their_mean_size": 64.0}, "ωB97M-V in C-PCM against ωB97M-V": {"on_each_member's_sign": {"agree": 2, "disagree": 0}, "on_each_pair's_order": {"agree": 1, "disagree": 0}, "mean_difference": 10.0, "mean_absolute_difference_as_percent_of_the_mean_size": 11.8, "mean_absolute_difference_in_changes_between_members_as_percent_of_their_mean_size": 105.8}}}, {"quantity": "the path's highest free energy above the separate reactants at 25 °C, in kJ/mol", "methods_and_checks": ["Each cluster is a free molecule, whose name gives the bond that breaks after a dash, or as atoms 1 and 2 of its SMILES, and one step's rate isn't a film's etch rate. The functionals' values are def2-TZVPD single points by PySCF 2.15.1, in SMD water unless another continuum is named, on B3LYP-D4's structures, which a learned potential proposed, and with B3LYP-D4's vibrations. Any CCSD(T) is Psi4 1.11's DLPNO, with MP2's correction to the basis limit and ωB97M-V's solvation. The separate reactants are the cluster alone, and the etchant with its waters, each at 1 mol/L but for water, which is pure. Every method's barrier is along the path whose top is the lowest found by ωB97M-V, though it may start from a minimum beside that path, and every method's highest free energy is on that same path, which needn't be the lowest by the other methods. These calculations missed their check against measurements. ωB97M-V's barriers are 13 kJ/mol (17%) off on average for molecules in water, and order 49 of 53 clearly different pairs rightly, but its differences are about as far off as the measured ones are large. Against films' etch rates it's 27 kJ/mol (30%) off for Si, Ge and their compounds, and 44 (54%) too low for metals' oxides. It orders only 24 of 35 clear pairs of films rightly, and wrongly makes nitride faster than silica in dilute HF, and Ge slower than Si in H₂O₂."], "members": [{"member": "Si(OH)₃–NHSiH₃", "ωB97M-V": 80.8, "PBE0-D3(BJ)": 89.7, "r²SCAN-D4": 82.4, "LC-ωPBE-D3(BJ)": 85.3, "CCSD(T)": 90.2, "ωB97M-V in C-PCM": 86.3}, {"member": "Si(NHSiH₃)₂(OH)–NHSiH₃", "ωB97M-V": 89.4, "PBE0-D3(BJ)": 91.1, "r²SCAN-D4": 87.5, "LC-ωPBE-D3(BJ)": 88.4, "ωB97M-V in C-PCM": 104.0}], "agreement": {"margin": 4.0, "all methods": {"on_each_member's_sign": {"agree": 2, "disagree": 0}, "on_each_pair's_order": {"agree": 0, "disagree": 0, "too_close_to_tell": 1}}, "PBE0-D3(BJ) against ωB97M-V": {"on_each_member's_sign": {"agree": 2, "disagree": 0}, "on_each_pair's_order": {"agree": 0, "disagree": 0, "too_close_to_tell": 1}, "mean_difference": 5.3, "mean_absolute_difference_as_percent_of_the_mean_size": 6.2, "mean_absolute_difference_in_changes_between_members_as_percent_of_their_mean_size": 83.7}, "r²SCAN-D4 against ωB97M-V": {"on_each_member's_sign": {"agree": 2, "disagree": 0}, "on_each_pair's_order": {"agree": 1, "disagree": 0}, "mean_difference": -0.15, "mean_absolute_difference_as_percent_of_the_mean_size": 2.1, "mean_absolute_difference_in_changes_between_members_as_percent_of_their_mean_size": 40.7}, "LC-ωPBE-D3(BJ) against ωB97M-V": {"on_each_member's_sign": {"agree": 2, "disagree": 0}, "on_each_pair's_order": {"agree": 0, "disagree": 0, "too_close_to_tell": 1}, "mean_difference": 1.75, "mean_absolute_difference_as_percent_of_the_mean_size": 3.2, "mean_absolute_difference_in_changes_between_members_as_percent_of_their_mean_size": 64.0}, "ωB97M-V in C-PCM against ωB97M-V": {"on_each_member's_sign": {"agree": 2, "disagree": 0}, "on_each_pair's_order": {"agree": 1, "disagree": 0}, "mean_difference": 10.0, "mean_absolute_difference_as_percent_of_the_mean_size": 11.8, "mean_absolute_difference_in_changes_between_members_as_percent_of_their_mean_size": 105.8}}}, {"quantity": "the free energy of the whole reaction with the neutral reagent, between separate molecules with no explicit water at 25 °C, in kJ/mol", "methods_and_checks": ["Each cluster is a free molecule, whose name gives the bond that breaks after a dash, or as atoms 1 and 2 of its SMILES, and one step's rate isn't a film's etch rate. The functionals' values are def2-TZVPD single points by PySCF 2.15.1, in SMD water unless another continuum is named, on B3LYP-D4's structures, which a learned potential proposed, and with B3LYP-D4's vibrations. Any CCSD(T) is Psi4 1.11's DLPNO, with MP2's correction to the basis limit and ωB97M-V's solvation. The separate reactants are the cluster alone, and the etchant with its waters, each at 1 mol/L but for water, which is pure.", "Against eight measured equilibria, ωB97M-V's net reactions are 28 kJ/mol (109%) too favourable for the four in which HF replaces a borate's OH, and 6 (47%) off on average for the rest."], "members": [{"member": "Si(OH)₃–NHSiH₃", "ωB97M-V": 6.9, "PBE0-D3(BJ)": 7.0, "r²SCAN-D4": 6.8, "LC-ωPBE-D3(BJ)": 7.6, "CCSD(T)": 8.5, "ωB97M-V in C-PCM": 8.5}, {"member": "Si(NHSiH₃)₂(OH)–NHSiH₃", "ωB97M-V": 11.2, "PBE0-D3(BJ)": 13.5, "r²SCAN-D4": 10.1, "LC-ωPBE-D3(BJ)": 15.8, "CCSD(T)": 10.9, "ωB97M-V in C-PCM": 10.9}], "agreement": {"margin": 4.0, "all methods": {"on_each_member's_sign": {"agree": 2, "disagree": 0}, "on_each_pair's_order": {"agree": 0, "disagree": 0, "too_close_to_tell": 1}}, "PBE0-D3(BJ) against ωB97M-V": {"on_each_member's_sign": {"agree": 2, "disagree": 0}, "on_each_pair's_order": {"agree": 1, "disagree": 0}, "mean_difference": 1.2, "mean_absolute_difference_as_percent_of_the_mean_size": 13.3, "mean_absolute_difference_in_changes_between_members_as_percent_of_their_mean_size": 51.2}, "r²SCAN-D4 against ωB97M-V": {"on_each_member's_sign": {"agree": 2, "disagree": 0}, "on_each_pair's_order": {"agree": 0, "disagree": 0, "too_close_to_tell": 1}, "mean_difference": -0.6, "mean_absolute_difference_as_percent_of_the_mean_size": 6.6, "mean_absolute_difference_in_changes_between_members_as_percent_of_their_mean_size": 23.3}, "LC-ωPBE-D3(BJ) against ωB97M-V": {"on_each_member's_sign": {"agree": 2, "disagree": 0}, "on_each_pair's_order": {"agree": 1, "disagree": 0}, "mean_difference": 2.65, "mean_absolute_difference_as_percent_of_the_mean_size": 29.3, "mean_absolute_difference_in_changes_between_members_as_percent_of_their_mean_size": 90.7}, "CCSD(T) against ωB97M-V": {"on_each_member's_sign": {"agree": 2, "disagree": 0}, "on_each_pair's_order": {"agree": 0, "disagree": 0, "too_close_to_tell": 1}, "mean_difference": 0.65, "mean_absolute_difference_as_percent_of_the_mean_size": 10.5, "mean_absolute_difference_in_changes_between_members_as_percent_of_their_mean_size": 44.2}, "ωB97M-V in C-PCM against ωB97M-V": {"on_each_member's_sign": {"agree": 2, "disagree": 0}, "on_each_pair's_order": {"agree": 0, "disagree": 0, "too_close_to_tell": 1}, "mean_difference": 0.65, "mean_absolute_difference_as_percent_of_the_mean_size": 10.5, "mean_absolute_difference_in_changes_between_members_as_percent_of_their_mean_size": 44.2}}}]}